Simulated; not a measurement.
{"formula": "Rb3AsCl6", "space_group": "P2_1/c", "property": "band gap", "method": {"name": "HSE06, without phonons or spin–orbit coupling, but for the values that name the coupling", "program": "dft"}, "notes": ["Coordinates of k are in the reciprocal axes of the conventional cell."], "caution": "The crystal's structure or ground state is in some doubt; see the notes after the results.", "structure": {"cell": {"a": 7.333, "b": 7.978, "c": 13.042, "beta": 124.62}, "sites": [["Rb", "2a", 0, 0, 0], ["Rb", "4e", 0.2828, 0.081, 0.7524], ["As", "2d", 0.5, 0, 0.5], ["Cl", "4e", 0.1734, 0.034, 0.2802], ["Cl", "4e", 0.2645, 0.6627, 0.0479], ["Cl", "4e", 0.4034, 0.2292, 0.0578]], "relaxed_in": "r²SCAN+rVV10", "starting_structure": "a calculated one from the Alexandria database"}, "values": {"band_gap_eV": 4.44, "gap_type": "indirect", "valence_top_at": "zone-boundary point k = (0, 0.5, 0.5)", "conduction_bottom_at": "zone-boundary point k = (0.5, 0, −1)", "least_direct_gap_eV": 4.49, "least_direct_gap_at": "zone-boundary point k = (0.5, 0, −1)", "band_gap_with_spin_orbit_eV": 4.36}, "ground_state": {"method": "r²SCAN+rVV10", "program": "dft", "energy_above_hull_meV_per_atom": 40, "band_gap_eV": 3.8, "magnetic_order": "none"}, "notes_on_the_results": {"notes": ["The gap with spin–orbit coupling is HSE06's, less the 0.08 eV that the coupling takes from the gap in r²SCAN on this structure.", "The remaining notes are on the crystal's structure and ground state.", "Learned potentials relaxed some other structures of this formula and put them higher, and DFT didn't calculate them, so one may still be lower."], "on_the_method": {"known_error": "In our tests on ten ionic halides to which it gave 4 to 6 eV, HSE06 was 1.1 to 2.6 eV narrower than the measured band gap."}}, "run_times": {"this_property": ["HSE06 single point with band energies (20 atoms, 8 k-points, bands at 6 k-points): 36 s on 16 vCPUs (Intel Xeon).", "r²SCAN single point (20 atoms, 24 k-points): 21 s on 4 vCPUs (Intel Xeon).", "r²SCAN single point (20 atoms, 72 k-points): 20 s on 16 vCPUs (Intel Xeon).", "r²SCAN single point with band energies, 2 runs (20 atoms, 24 k-points): 17 s (bands at 34 k-points) and 20 s (bands at 70 k-points) on 16 vCPUs (Intel Xeon).", "r²SCAN+SOC single point with band energies (20 atoms, 24 k-points, with a search for the band edges over many further k-points): 50 s on 16 vCPUs (Intel Xeon).", "Together these used 40 vCPU-minutes.", "Of these, the runs added for a study of the band edges with spin–orbit coupling (methods run: r²SCAN, r²SCAN+SOC) used 30 vCPU-minutes.", "A calculation may also rest on runs that weren't added for it."]}}